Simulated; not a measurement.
{"formula": "MgCr2O4", "space_group": "Fd-3m", "property": "relaxed structure and ground state", "method": {"name": "PBE+D3", "program": "dft", "in_general": "The crystal is relaxed with density functional theory in a plane-wave PAW code, using PBE+D3, with spin. That is PBE, a GGA functional, with the D3(BJ) correction for dispersion forces. DFT starts from a learned potential's guess (PET-MAD or PET-OMat) where that lies near the starting structure, and from the starting structure too where the guess goes far. A few collinear magnetic orders are tried wherever a moment survives, and the relaxation keeps the starting symmetry unless such an order lowers it. All this is at 0 K, for perfectly ordered crystals, without zero-point energy, spin–orbit coupling or a Hubbard U."}, "values": {"volume_Å3_per_atom": 10.34, "density_g_per_cm3": 4.41, "formation_energy_eV_per_atom": -2.249, "band_gap_eV": 1.79, "least_direct_gap_eV": 1.79, "magnetic_order": "antiferromagnetic", "net_spin_moment_μB_per_formula_unit": 0.0, "largest_atomic_spin_moment_μB": 2.33}, "structure": {"origin_choice": 2, "cell": {"a": 8.334}, "sites": [["Mg", "8a", 0.125, 0.125, 0.125], ["Cr", "16d", 0.5, 0.5, 0.5], ["O", "32e", 0.2608, 0.2608, 0.2608]], "relaxed_in": "PBE+D3", "starting_structure": "a measured one from the Crystallography Open Database", "before_relaxation": {"space_group": "Fd-3m", "origin_choice": 2, "cell": {"a": 8.327}, "sites": [["Mg", "8a", 0.125, 0.125, 0.125], ["Cr", "16d", 0.5, 0.5, 0.5], ["O", "32e", 0.2589, 0.2589, 0.2589]]}}, "measured": ["Measured at an unlisted temperature: a = 8.329 Å (Tarantino et al., IUCrJ, 2016; COD 1543900). The relaxed volume is 0.2% larger. In the measured cell, the relaxed fractional coordinates put every atom within 0.01 Å of its measured place.", "The calculation began from the structure of COD 1533115 (Ehrenberg et al., Powder Diffraction 17, 230, 2002)."], "notes_on_the_results": {"notes": ["Relaxed MgCr₂O₄: space group Fd-3m, 14 atoms in the primitive cell, 10.34 Å³ per atom, 4.41 g/cm³", "Neighbours: Mg has 4 O at 1.96 Å [MgO₄ tetrahedron]. Cr has 6 O at 2.00 Å [CrO₆ octahedron, angles 85 to 95°]. O has 1 Mg at 1.96 Å and 3 Cr at 2.00 Å. The shortest Cr–Cr distance is 2.95 Å, Mg–Cr 3.45 Å and Mg–Mg 3.61 Å.", "Formation energy: −2.249 eV per atom, from hcp Mg (space group P6_3/mmc), antiferromagnetic bcc Cr (space group Im-3m) and O₂ molecules.", "Magnetism: antiferromagnetic, with no net moment. Spins are opposed in 2/3 of the Cr–Cr pairs at 2.95 Å. The spins form (210) layers 0.9 Å apart, two up and two down. The moments within atomic spheres, whose radii are about 0.4 of each atom's shortest bond and so grow with it, are Cr ±2.33 μB.", "This is the lowest state found from six collinear starts. On the structure relaxed from parallel spins, rougher runs with fewer k-points give the states these energies in meV per Cr, by the share of Cr–Cr pairs that are opposed: this order (2/3 at 2.96 Å and 1/3 at 5.12 Å), −66; 2/3 at 2.96 Å and 2/3 at 5.12 Å, −62; half at 2.96 Å and half at 5.12 Å, −48; 1/3 at 2.96 Å and 2/3 at 5.12 Å, −35; parallel, 0. With each relaxed and with the full k-points, this state lies 76 meV per Cr below parallel spins. The list leaves out the state without moments, which lies at +1320.", "This order strains the crystal by up to 0.7% and shifts atoms by up to 0.02 Å, which is averaged out in the structure above.", "Band gap (PBE+D3): 1.79 eV, direct. That is in the zone of the magnetic cell, which is twice as large as the crystal's primitive cell and folds its bands."]}, "run_times": {"this_calculation": ["The learned potential PET-OMat, first guess at the structure, which DFT may not use (14 atoms): 10 s on 4 vCPUs (Intel Xeon).", "PBE+D3 single point, 10 runs: from 3 s (14 atoms, 4×4×4 k-mesh, light settings) to 19 s (28 atoms, 150 k-points, spin-polarised) on 4 vCPUs (AMD EPYC), summing to 62 s.", "PBE+D3 relaxation, 2 runs (14 atoms, spin-polarised): 4 s (5×5×5 k-mesh, 2 steps) and 5 s (4×4×4 k-mesh, 5 steps) on 4 vCPUs (AMD EPYC).", "PBE+D3 relaxation, 2 runs (28 atoms, 36 k-points, spin-polarised): 9 s (6 steps) and 13 s (5 steps) on 16 vCPUs (AMD EPYC).", "PBE+D3 single point with band energies, 3 runs (28 atoms, 150 k-points, spin-polarised): from 11 s (bands at 19 k-points) to 47 s (bands at 65 k-points) on 16 vCPUs, summing to 74 s.", "s-dftd3, D3 dispersion energies at several volumes (14 atoms): 1 s on 4 vCPUs (Intel Xeon).", "Together these used 31 vCPU-minutes."]}}